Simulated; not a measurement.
{"formula": "Ba3In2P4", "space_group": "C2/c", "property": "point defect", "of": {"defect": "Ba vacancy", "site": ["Ba", "4e", 0, 0.0989, 0.25]}, "method": {"name": "r²SCAN+rVV10 supercell at one k-point, searched from several starting structures in PBEsol, corrected for its size, and set against HSE06's band edges", "program": "VASP 6.6.1, with our DFT code for the band edges and the permittivity, and pydefect 0.10.1 for the correction"}, "notes": ["Charges from +4 to −2 were calculated, in a supercell of 54 atoms whose images lie 10.9 Å apart. There, at one mean-value k-point, away from Γ, VASP relaxed 27 defect structures with PBEsol, and then, with r²SCAN+rVV10, the best at each charge that the defect held. A relaxation stops, often at its first step in the second functional, once it is predicted to gain under 4 meV more in the first or 8 meV in the second, and that gain is counted. One that runs out of steps may have up to 50 meV left. The size correction (after Kumagai and Oba) uses a static permittivity of 16 to 21 by axis. Of two sites it is on the one that is lowest at a charge of −2, by 0.10 eV in PBEsol. Its other charges were started only there, and on another site its levels may differ.", "The remaining notes are on the crystal's structure and ground state.", "The gap in r²SCAN+rVV10 is typically 20 to 30% too narrow, by our tests."], "caution": "Some of these results are doubtful; see the notes after them.", "structure": {"cell": {"a": 14.012, "b": 10.871, "c": 7.07, "beta": 90.14}, "sites": [["Ba", "4e", 0, 0.0989, 0.25], ["Ba", "8f", 0.1225, 0.3705, 0.5438], ["In", "8f", 0.2037, 0.1224, 0.9158], ["P", "8f", 0.1162, 0.3253, 0.027], ["P", "8f", 0.1581, 0.0854, 0.568]], "relaxed_in": "r²SCAN+rVV10", "starting_structure": "a calculated one from the Materials Project"}, "values": {"host_band_gap_eV": 1.82, "stable_charges": [4, 2, 0, -2], "transition_levels": [{"charges": "+4/+2", "above_valence_band_eV": 0.16, "below_conduction_band_eV": 1.66}, {"charges": "+2/0", "above_valence_band_eV": 0.28, "below_conduction_band_eV": 1.54}, {"charges": "0/-2", "above_valence_band_eV": 0.39, "below_conduction_band_eV": 1.43}], "formation_energy_with_fermi_level_at_valence_band_top_eV": {"+4": 1.26, "+3": 1.67, "+2": 1.59, "+1": 1.98, "0": 2.14, "-2": 2.93}, "formation_energy_with_fermi_level_in_mid_gap_eV": 1.11, "growth_for_these_energies": {"favours_the_defect": "most", "chemical_potentials_from_elements_at_0_K_eV": {"Ba": -2.34}, "in_equilibrium_with": ["solid BaIn₂P₂ from the Materials Project", "solid BaP₂ from the Materials Project"]}, "opposite_growth": {"chemical_potentials_from_elements_at_0_K_eV": {"Ba": -1.79}, "in_equilibrium_with": ["solid Ba₃InP₃ (structure by analogy)", "solid BaInP from Alexandria"], "adds_to_formation_energy_eV": 0.55}, "capture_of_a_carrier": {"charge_before": 4, "captures": "electron", "zero_phonon_line_eV": 1.41, "relaxation_energy_eV": 0.66, "mean_phonon_energy_meV": 9, "huang_rhys_factor": 72.9, "classical_barrier_to_nonradiative_capture_eV": 0.22, "emission_peak_if_radiative_eV": 0.76, "emission_width_at_300_K_eV": 0.44}}, "ground_state": {"method": "r²SCAN+rVV10", "program": "our DFT code", "energy_above_hull_meV_per_atom": 0, "magnetic_order": "none"}, "notes_on_the_results": {"notes": ["Aligned by the mean electrostatic potential, HSE06's valence-band top lies 0.22 eV below r²SCAN+rVV10's, and its conduction-band bottom 0.18 eV above r²SCAN+rVV10's, whose gap is 1.42 eV with the supercell's settings. Unless it is said below, a deep level stays put while those edges move, so its depth changes by that edge's shift.", "The level (+4/+2) takes more than one electron at once (negative U), and there the charge +3 lies 0.25 eV higher. The level (+2/0) takes more than one electron at once (negative U), and there the charge +1 lies 0.11 eV higher. The level (0/−2) takes more than one electron at once (negative U), and there the charge −1 lies 0.32 eV higher by a hydrogen-like estimate.", "At a charge of −2, its 6 nearest P (at first 3.16 to 3.35 Å away) move about 0.1 Å outwards, and its 2 nearest In (at first 3.72 Å away) move about 0.1 Å inwards. At a charge of 0, one P atom nearby moves 1.2 Å towards the site, and then has 1 P at 2.23 Å and 1 In at 2.51 Å, while one other P atom moves 0.6 Å. At a charge of +2, one P atom nearby moves 2.4 Å towards the site, and then has 2 P at 2.24 Å. At a charge of +4, one P atom nearby moves 1.9 Å towards the site, and then has 2 P at 2.22 to 2.31 Å, while 2 other P atoms move 1.2 to 1.4 Å towards the site, and 4 atoms have between them formed 3 P–P bonds of 2.19 to 2.31 Å.", "At a charge of +4 the defect can capture an electron from the conduction-band bottom, which frees 1.41 eV. The atoms then move, by 15.0 amu^½ Å in mass-weighted distance, and give 0.66 eV to phonons, so the emission peaks at 0.76 eV. By the forces that set off that motion, the phonons' mean energy is 9 meV, and so the Huang–Rhys factor is 73. That makes the band 0.18 eV wide at half its height in the cold, and 0.44 eV at 300 K. The two states' parabolas cross 0.22 eV up, which is the classical barrier to capture without light. Any error in HSE06's gap passes into these energies. This capture is at the level (+4/+3), 0.41 eV above the valence-band top and 1.41 eV below the conduction-band bottom. That isn't among the levels above, since the state at a charge of +3 misses being stable by 0.25 eV where it comes nearest. In that state, with one unpaired electron and 41% of the atoms' spin on one P, one P atom nearby moves 2.8 Å, into the empty site, and then has 2 P at 2.16 to 2.21 Å. Stiff modes rule the phonons' mean energy, so the Huang–Rhys factor is a lower bound. In our tests in GaN, this method's emission peaks were 0.15 to 0.9 eV too low.", "At a charge of +2 at least one starting structure didn't settle, or rearranged the whole cell, and is left out. At a charge of 0 or above, the vacancy's holes can bond the anions around it in many ways. So further starting structures brought those anions together, or moved one towards the empty site. The most promising new structures, if any, were also relaxed in r²SCAN+rVV10, and count where it finds them clearly lower. A still lower one isn't ruled out. That near the valence-band top, and at so high a charge, (+4/+2) and (+2/0) may not lie in the gap at all, given the error of the correction for the cell's size.", "With the Fermi level less than 0.36 eV below the conduction-band bottom its energy is below zero, so it would form until it had pushed the Fermi level back.", "The level (+4/+2) lies inside r²SCAN's own valence band, and would leave the gap if it moved with that edge to HSE06's. Only the nearest neighbours are listed, so longer bonds may be left out.", "The remaining notes are on the crystal's structure and ground state.", "Learned potentials relaxed some other structures of this formula and put them higher, and DFT didn't calculate them, so one may still be lower."], "on_the_method": {"known_error": "This sort of defect wasn't checked systematically, but donors' levels deeper than 0.1 eV were 0.4 eV from measured ones on average, and anion vacancies' 0.6 eV; formation energies were 0.5 eV off for Schottky and Frenkel pairs, nearly all in halides, and a like calculation of neutral oxygen vacancies was 0.8 eV off."}}, "run_times": {"this_property": ["Our DFT code, r²SCAN single point (18 atoms, 24 k-points): 9 s on 4 vCPUs (AMD EPYC).", "Our DFT code, r²SCAN single point (18 atoms, 90 k-points): 9 s on 16 vCPUs (AMD EPYC).", "Our DFT code, r²SCAN single point with band energies, 3 runs (18 atoms, 24 k-points): from 9 s (bands at 15 k-points) to 17 s (bands at 58 k-points) on 16 vCPUs (AMD EPYC), summing to 36 s.", "Our DFT code, HSE06 single point with band energies (18 atoms, 30 k-points, bands at 3 k-points): 4.6 min on 32 vCPUs (AMD EPYC).", "Our DFT code, r²SCAN single point with band energies (18 atoms, 36 k-points, bands at 4 k-points): 23 s on 4 vCPUs (AMD EPYC).", "Our DFT code, r²SCAN DFPT Γ-point phonons, permittivity and Born charges with their ground state (18 atoms, 30 k-points, further k-points of its own for the field's response): 2.4 min on 16 vCPUs (AMD EPYC).", "pydefect, finite-size charge corrections, 30 runs: 2 to 4 s each on 4 vCPUs, summing to 71 s.", "Its runs, timed or not, include those on the perfect crystal, and any on an element, but not those behind its hull of competing phases."]}}